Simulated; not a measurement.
{"formula": "Y2MgPt4Zn3", "space_group": "P-4m2", "property": "relaxed structure and formation energy", "method": {"name": "r²SCAN", "program": "our DFT code", "known_error": "On alloys and other crystals with few anions or none in our tests, it missed measured formation enthalpies by 0.05 eV per atom and volumes by 1.5% on average. Its competing phases and elements may have used any of our builds. Put on one zero, their energies agreed within 0.13 meV per atom in nine of ten, but about one magnetic run in fifty ended in another state."}, "notes": ["A learned potential took the relaxation's first steps, and DFT finished it. No distortion of lower symmetry was looked for, except any that an order of spins or orbitals brings, so the crystal may be unstable against one.", "The values with spin–orbit coupling rest on a further run, with no atom moved. All the others leave it out. In our tests on six compounds, our DFT code and VASP differed by 0.01 eV per atom on average in the coupling's effect on the formation energy.", "The hull is built from a list of measured and predicted phases of these elements, in the same method. Most of those were relaxed by a learned potential and then loosely by DFT, which in a few left the potential's cell as it was.", "In our tests the cohesive energies of 22 transition metals missed by 0.4 eV per atom on average, and a compound carries its elements' errors in proportion.", "The states at the Fermi level are averaged over about 0.1 eV.", "A label such as Pt1 counts that element's sites, in the structure's order.", "The formation energy is relative to hcp Y (ferromagnetic in r²SCAN, unlike the real metal; the moments lower that metal by about 40 meV per Y atom), hcp Mg, fcc Pt and hcp Zn.", "Our list of phases has no other structure of this formula, so none was compared."], "structure": {"cell": {"a": 4.036, "c": 11.262}, "sites": [["Y", "2g", 0, 0.5, 0.2629], ["Mg", "1a", 0, 0, 0], ["Pt", "1c", 0.5, 0.5, 0.5], ["Pt", "1d", 0, 0, 0.5], ["Pt", "2g", 0, 0.5, 0.8501], ["Zn", "1b", 0.5, 0.5, 0], ["Zn", "2g", 0, 0.5, 0.6321]], "relaxed_in": "r²SCAN", "before_relaxation": {"source": "a calculated one from the Alexandria database", "space_group": "P-4m2", "cell": {"a": 4.039, "c": 11.508}, "sites": [["Y", "2g", 0, 0.5, 0.2599], ["Mg", "1a", 0, 0, 0], ["Pt", "1c", 0.5, 0.5, 0.5], ["Pt", "1d", 0, 0, 0.5], ["Pt", "2g", 0, 0.5, 0.8494], ["Zn", "1b", 0.5, 0.5, 0], ["Zn", "2g", 0, 0.5, 0.6339]]}}, "values": {"formation_energy_eV_per_atom": -0.876, "energy_above_hull_meV_per_atom": 73, "cohesive_energy_eV_per_atom": 4.58, "band_gap_eV": 0.0, "states_at_fermi_level_per_eV_per_atom": 0.43, "unenhanced_sommerfeld_coefficient_mJ_per_K2_per_mol_of_atoms": 1.02, "density_g_per_cm3": 10.67, "volume_Å3_per_atom": 18.35, "magnetic_order": "none", "formation_energy_with_spin_orbit_eV_per_atom": -0.852, "band_gap_with_spin_orbit_eV": 0.0, "states_at_fermi_level_with_spin_orbit_per_eV_per_atom": 0.43, "dimensions_of_bonding": 3, "is_polar": false, "nearest_neighbours_Å": {"Pt–Zn": 2.46, "Mg–Pt": 2.63, "Y–Zn": 3.09}, "neighbours": {"Y": "6 Zn (4 at 3.09 and 2 at 3.58 Å), 8 Pt (4 at 3.12 and 4 at 3.35 Å) and 2 Mg at 3.58 Å", "Mg": "4 Pt at 2.63 Å, 4 Zn at 2.85 Å and 4 Y at 3.58 Å", "Pt1 and Pt2": "4 Zn at 2.51 Å, 4 Pt at 2.85 Å and 4 Y at 3.35 Å [distorted cuboctahedron]", "Pt3": "3 Zn (1 at 2.46 and 2 at 2.63 Å), 2 Mg at 2.63 Å and 4 Y at 3.12 Å", "Zn1": "4 Pt at 2.63 Å, 4 Mg at 2.85 Å and 4 Y at 3.58 Å", "Zn2": "5 Pt (1 at 2.46 and 4 at 2.51 Å) and 4 Y at 3.09 Å"}, "lowest_mixture_of_other_formulas": [{"formula": "YPtZn", "space_group": "Pnma", "share_of_atoms": 0.3, "formation_energy_eV_per_atom": -1.04, "structure_is_by_analogy": true}, {"formula": "Y2Pt4Zn3", "space_group": "Cmce", "share_of_atoms": 0.3, "formation_energy_eV_per_atom": -0.977, "structure_is_from": "OQMD"}, {"formula": "MgPt", "space_group": "P4/mmm", "share_of_atoms": 0.2, "formation_energy_eV_per_atom": -0.912, "structure_is_by_analogy": true}, {"formula": "YPt2Zn3", "space_group": "P6/mmm", "share_of_atoms": 0.2, "formation_energy_eV_per_atom": -0.805, "structure_is_from": "OQMD"}], "energy_above_that_mixture_meV_per_atom": 73}, "notes_on_the_results": {"notes": ["No lower state came from starting with parallel or opposed spins."]}, "run_times": {"relaxation_and_ground_state": ["The learned potential PET-MAD, first guess at the structure, which DFT may not use (10 atoms): 12 s on 4 vCPUs (AMD EPYC).", "Our DFT code, r²SCAN single point, 8 runs (10 atoms): from 15 s (196 k-points, light settings) to 50 s (196 k-points, spin-polarised, light settings) on 4 vCPUs (Intel Xeon), summing to 3.4 min.", "Our DFT code, r²SCAN single point, 4 runs (20 atoms, spin-polarised, light settings): from 15 s (108 k-points) to 31 s (98 k-points) on 16 vCPUs, summing to 90 s.", "Our DFT code, r²SCAN relaxation (10 atoms, 196 k-points, 5 steps): 38 s on 4 vCPUs (Intel Xeon).", "Our DFT code, r²SCAN relaxation (10 atoms, 432 k-points, 5 steps): 10 s on 16 vCPUs (Intel Xeon).", "Our DFT code, r²SCAN single point with band energies (10 atoms, 256 k-points, bands at 115 k-points): 7 s on 16 vCPUs (AMD EPYC).", "Our DFT code, r²SCAN single point with density of states (10 atoms, 147 k-points, 1,176-point k-mesh for the density of states): 30 s on 4 vCPUs (Intel Xeon).", "Our DFT code, r²SCAN+SOC single point with density of states (10 atoms, 147 k-points, 1,176-point k-mesh for the density of states): 70 s on 16 vCPUs (Intel Xeon).", "Together these used 66 vCPU-minutes."]}}